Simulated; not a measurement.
{"formula": "Ca3NF3", "space_group": "Pm-3m", "property": "lattice thermal conductivity", "of": {"temperature_K": 300}, "method": {"name": "the phonons' Boltzmann equation with three-phonon, four-phonon and isotope scattering, and wave-like tunnelling between branches, on forces from r²SCAN", "program": "The DFT code, phono3py 4.13 and FourPhonon 1.3, with our own scripts for the force constants", "known_error": "In our test of r²SCAN near 300 K on 44 crystals that are bonded in three dimensions, it lay typically 13% above single crystals' measured values and 50% above polycrystals', and one in ten was off by a factor of 2."}, "notes": ["The conductivity is a mean over directions, for the perfect lattice as it is at 0 K, whether or not that survives to this temperature.", "The force constants were fitted to the forces in 70 randomly displaced supercells, with Born charges found by perturbation theory with r²SCAN.", "The strongest bonds set the cubic forces' share, which says little of a loosely held atom.", "The carriers' medians are weighted by the heat that each mode carries, and that of the free path needn't be the product of the other two. These medians follow whichever modes still carry the heat, so more scattering can raise them.", "Branches are counted from the lowest at each wavevector.", "The phonons' mesh has 1,331 wavevectors, and a listed mode's share of the heat is that of all its equivalent wavevectors together. The modes nearest Γ also stand for the longer waves that the mesh misses, so their shares, and those of the lowest frequencies, depend on the mesh. The four-phonon rates are sampled at random, so the lifetime and share of a mode that is scattered mostly that way can be far off.", "Tunnelling between branches is in the conductivity, and is left out of the shares of the heat and of the medians.", "The crystal is taken as perfectly ordered, and any mixing of its elements on one kind of site, as in a solid solution, would usually lower the conductivity, and greatly if their masses differ widely.", "Wavevectors q are in the reciprocal axes of the conventional cell.", "The remaining notes are on the crystal's structure and ground state.", "The gap in r²SCAN is typically 20 to 30% too narrow, by our tests."], "values": {"conductivity_W_per_m_K": 13, "isotopically_pure_conductivity_W_per_m_K": 13, "conductivity_in_100_nm_grains_W_per_m_K": 7.9, "frequency_below_which_heat_is_carried_in_100_nm_grains_cm-1": {"50%": 150, "90%": 252}, "percent_of_heat_by_the_lowest_three_branches_in_100_nm_grains": 45, "lattice_thermal_diffusivity_mm2_per_s": 5.6, "isochoric_heat_capacity_MJ_per_m3_K": 2.32, "heat_carriers": {"median_free_path_nm": 29, "median_speed_km_per_s": 3.7, "median_lifetime_ps": 9.0, "percent_of_heat_capacity_that_carries_half_the_heat": 1.4}, "frequency_below_which_heat_is_carried_cm-1": {"50%": 88, "90%": 211}, "percent_of_heat_by_frequency_cm-1": {"0 to 50": 28, "50 to 100": 26, "100 to 150": 13, "150 to 200": 21, "200 to 250": 6, "250 to 300": 1, "300 to 350": 1, "over 350": 4}, "percent_of_heat_by_branch": {"1": 34, "2": 19, "3": 12, "4": 2, "5": 2, "6": 5, "7 to 21": 26}, "modes_that_carry_the_most_heat": [{"branch": 1, "at": "q = (1/11, 1/11, 0)", "equivalent_wavevectors": 12, "frequency_cm-1": 36, "speed_km_per_s": 4.0, "lifetime_ps": 110, "percent_of_heat": 7.8}, {"branch": 1, "at": "q = (1/11, 0, 0)", "equivalent_wavevectors": 6, "frequency_cm-1": 26, "speed_km_per_s": 3.9, "lifetime_ps": 190, "percent_of_heat": 7.2}, {"branch": 2, "at": "q = (1/11, 0, 0)", "equivalent_wavevectors": 6, "frequency_cm-1": 26, "speed_km_per_s": 3.9, "lifetime_ps": 190, "percent_of_heat": 7.2}, {"branch": 1, "at": "q = (2/11, 1/11, 0)", "equivalent_wavevectors": 24, "frequency_cm-1": 56, "speed_km_per_s": 3.7, "lifetime_ps": 62, "percent_of_heat": 5.7}, {"branch": 3, "at": "q = (1/11, 1/11, 0)", "equivalent_wavevectors": 12, "frequency_cm-1": 63, "speed_km_per_s": 6.5, "lifetime_ps": 17, "percent_of_heat": 3.1}, {"branch": 3, "at": "q = (1/11, 1/11, 1/11)", "equivalent_wavevectors": 8, "frequency_cm-1": 75, "speed_km_per_s": 6.3, "lifetime_ps": 22, "percent_of_heat": 2.2}, {"branch": 1, "at": "q = (3/11, 1/11, 0)", "equivalent_wavevectors": 24, "frequency_cm-1": 75, "speed_km_per_s": 3.2, "lifetime_ps": 33, "percent_of_heat": 2.0}, {"branch": 1, "at": "q = (2/11, 2/11, 0)", "equivalent_wavevectors": 12, "frequency_cm-1": 71, "speed_km_per_s": 3.7, "lifetime_ps": 38, "percent_of_heat": 1.6}], "heat_capacity_weighted_anharmonic_linewidth_percent_of_frequency": 2.5, "that_linewidth_without_four_phonon_scattering_percent": 1.4, "cubic_forces_at_classical_thermal_displacements_percent_of_harmonic": 15, "four_phonon_percent_of_heat_carrying_phonons_scattering": 15, "tunnelling_percent_of_conductivity": 3}, "structure": {"cell": {"a": 4.78}, "sites": [["Ca", "3c", 0, 0.5, 0.5], ["N", "1b", 0.5, 0.5, 0.5], ["F", "3d", 0.5, 0, 0]], "relaxed_in": "r²SCAN", "starting_structure": "a calculated one, made by putting other elements into a structure from the Materials Project or the Crystallography Open Database and relaxing it with the learned potential PET-OMat"}, "ground_state": {"method": "r²SCAN", "program": "dft", "energy_above_hull_meV_per_atom": 33, "magnetic_order": "none"}, "notes_on_the_results": {"notes": ["The conductivity would be 20% higher without four-phonon scattering, and unchanged in the relaxation-time approximation.", "Our own correction for the longest sound waves, which phono3py's mesh samples poorly, gives 12% of the conductivity.", "The grains' walls are taken to scatter every phonon. The conductivity in grains includes 0.41 W/(m K) of tunnelling, which was calculated again with the walls' scattering added to the modes' widths.", "Tunnelling isn't calculated again for the mean values without four-phonon scattering and with one isotope of each element, but is held at 0.41 W/(m K).", "By the fitted force constants, the lowest optical mode at Γ is 141 cm⁻¹, with 81% of its kinetic energy on Ca and 19% on F; and the lowest mode of the waves that double the cell, at X, is 97 cm⁻¹, moving the atoms mostly across the wavevector, with 75% of its kinetic energy on Ca and 19% on F. A mode can be low because its atoms are heavy, so these shares needn't show which atom is held most loosely.", "A separate calculation of its harmonic spectrum, by frozen waves, found no imaginary mode at its own wavevectors."]}, "run_times": {"this_property": ["Drawing of randomly displaced supercells: 1 s on 4 vCPUs (AMD EPYC).", "r²SCAN single point, 72 runs: from 7 s (21 atoms, 12 k-points) to 23 s (35 atoms, 12 k-points) on 4 vCPUs (AMD EPYC), summing to 15 min.", "r²SCAN single point, 2 runs (35 atoms, 16 k-points): 5 to 8 s each on 16 vCPUs (AMD EPYC).", "r²SCAN DFPT permittivity and Born charges with their ground state (7 atoms, 128 k-points, further k-points of its own for the field's response): 12 s on 4 vCPUs (AMD EPYC).", "phono3py and FourPhonon, phonon Boltzmann transport with three-phonon scattering and randomly sampled four-phonon processes, after a fit of force constants to given forces (7 atoms, 1,331 three-phonon q-points): 63 s on 16 vCPUs (Intel Xeon).", "Together these used 82 vCPU-minutes."]}}